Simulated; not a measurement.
{"film": "amorphous In–Zn oxide (In:Zn = 1:1)", "defect": "one added F", "series": "Added F atoms in amorphous In–Zn oxide (In:Zn = 1:1), from site to site", "method": "Plane-wave PAW DFT in our DFT code, at the one k-point (¼, ¼, ¼) and at the film's own fixed lattice. r²SCAN found the structures, with the middle of a smooth cutoff at 330 eV in the searches and then at 540 eV. HSE06, DD-PBE0 and HISS are single points at those structures, at 510 eV. DD-PBE0 has 1/ε∞ = 0.248 of exact exchange, by the film's calculated ε∞, and HISS is a double range-separated hybrid. An even number of electrons was relaxed without spin, and then tested for a lower magnetic state in r²SCAN, but not in the hybrids. \"HSE06, relaxed\" is no single point, but has each structure converged again in HSE06. At each charge DFT relaxed starting structures about the site. Where a first round of those gave a form of the wanted sort, with an even number of electrons, a learned potential proposed more. The lowest form of that sort was taken, which needn't be the lowest in the cell. Where hops were searched, it then settled, step by step, into any lower minimum that it reaches with its charge kept, either over less than 0.2 eV or, if that minimum is no hop away, by a way no higher than its lowest hop. The film wasn't annealed about it. Only the ion F⁻ was searched, between the film's atoms or in the place of an O that it pushes out. The first starts lay within about 3.5 Å of the chosen O, and were followed wherever they relaxed to. A formation energy has the Fermi level at the same method's conduction edge, counts F from ½F₂ at rest, and has Kumagai and Oba's correction for a charge's images. The edges are from a 2×2×2 mesh through Γ. Electrons that spread over more than a quarter of the atoms are the band's, and give no value. Atoms' charges and spins, lengths and harmonic wavenumbers are r²SCAN's, the last with all but the defect's own atoms held. A free energy adds the ideal gases, those atoms' modes and an O₂'s spin states, less the chosen O's three modes for each O of the film that those atoms include or replace, and no other change in the film's vibrations or edges. To see whether the glass itself had relaxed, each of r²SCAN's forms was undone and relaxed, which can miss a gain. A form one hop away wasn't, and may include one. It's the end of a hop that was recorded, and others may end lower. In, Ga and Zn count as bonded to O, F or N within 2.65, 2.35 and 2.5 Å, and to Cl within 0.35 more. Two anions are bonded within 2.1 Å, or 2.3 with Cl. A metal's count of O leaves out an added O₂. Its bond to O is broken or made if it passes that length by 0.15 Å on both sides. Coordinates are in Å from the middle of the defect's anions, or from the O that has most of a lone hole, as are a form's distances to the chosen site and to other forms. The film's change leaves out any atom that is added or taken out, with its bonds.", "film's_making": "The film is modelled by 7 cubic, periodic and stoichiometric cells of 162 atoms, with no surface and no hydrogen of their own. A learned potential cooled each from a melt, at 10 K/ps from 1,900 to 700 K, at no pressure. 5 more of this film's cells were dropped for beginning to crystallise. r²SCAN relaxed the cells to zero pressure, though a cube keeps a shear stress of about 1 GPa, and aged them: it put a vacancy (neutral, and +2) or a proton at each O, or a hydride beside each metal atom, relaxed, undid that and relaxed again, and kept any form that was over 0.04 eV lower with no O–O or metal–metal bond. A wider search can still find lower ones. A sputtered or ALD film isn't made so, and its structure may differ.", "known_errors": "At 30 sites of ten such defects in three compositions, r²SCAN's search was repeated with up to twice the starts and other random shakes. Of their 55 forms, 51 kept their energy within 0.05 eV. The other four differed by 0.3 to 0.5 eV (20 to 35% of r²SCAN's mean gap), two each way, so a search can miss a lower form. In cells four times as large, relaxed again in r²SCAN at the lower cutoff and with no new search, 55 formation energies moved by 0.13 eV, and 39 levels by 0.12 (root mean squares; both about 9% of that gap). Those of charged added O, of two holes and of two trapped electrons moved by up to 0.5. At the same structures, 16 r²SCAN levels differed in VASP by 0.04 eV, and 47 formation energies by 0.08 (root mean squares; 3 and 6% of that gap).", "lab_check": "No energy or level of this defect in an amorphous film was compared with a measurement, so those and their trends with composition are unchecked. In crystals, the enthalpies of making ZnF₂ and GaF₃ from their metals' oxides and F₂, with O₂ given off, were compared with measured ones, at 298 K and with r²SCAN's harmonic modes. HSE06's were 2.5% off (0.05 eV for each F; a root mean square), within our bar of 0.2 eV, r²SCAN's and DD-PBE0's 3%, and HISS's 6%. HSE06's gap of amorphous InGaZnO₄ is 21% under measured ones, and DD-PBE0's and HISS's are 8 to 9% over.", "cell": {"atoms": "In36 Zn36 O90", "side_Å": 12.81, "film's_density_g/cm³": 6.32}, "site": "cell 7, site 147, an O that was chosen at random, apart from its cell's others", "cell's_gap_eV": {"r²SCAN": 0.79, "HSE06": 1.88, "DD-PBE0": 2.55, "HISS": 2.76, "HSE06, relaxed": 1.96}, "calculated_static_permittivity_in_the_correction": 14.6, "charges": [{"charge": "−1", "starting_structures": "45", "it_is": "a fluoride ion", "its_anions": [{"atom": "F", "its_metals_(and_how_many_O_each_has)": "Zn at 2.10 Å (4 O), Zn at 2.11 Å (4 O), In at 2.29 Å (5 O)", "Bader_charge_e": -0.81}], "from_the_chosen_site_Å": 2.6, "film's_change": {"furthest_move": "O by 0.80 Å", "move_over_0.5_Å": "3 O and 1 Zn", "bonds_broken": "1 In–O and 1 Zn–O", "bonds_made": "2 Zn–O"}, "atoms_within_3.5_Å_xyz": "F 0.00 0.00 0.00; Zn 0.21 1.68 -1.23; Zn 1.39 -0.69 1.43; In -1.40 -1.69 0.63; O 0.66 -2.47 0.59; O 0.59 1.00 2.41; O -1.26 -1.91 -1.48; O -1.01 2.61 0.05; O 2.07 1.32 -1.54; O -2.80 -0.29 1.12; Zn 0.35 2.71 1.44; Zn -0.52 -0.67 -2.97; O -1.04 1.15 -2.73; Zn -2.60 1.63 0.81; Zn 2.49 -0.39 -2.12; O 3.13 0.18 1.33; O 1.24 -1.71 -2.77", "its_own_atoms'_wavenumbers_cm⁻¹": [344, 268, 184], "formation_energy_eV": {"r²SCAN": -2.54, "HSE06": -2.38, "DD-PBE0": -2.69, "HISS": -2.91, "HSE06, relaxed": -2.42}, "of_which_the_images'_correction_in_r²SCAN_eV": 0.08, "to_add_for_a_free_energy_eV": {"against": "1 bar of F₂", "100 °C": 0.32}}], "note_on_the_runs": "A run of rough relaxations has up to four, with the time of all and the steps of the longest.", "run_times": ["rough r²SCAN relaxations of a search, in our DFT code, 13 runs (162 to 163 atoms): 75 to 1,570 s each on 4 vCPUs (AMD EPYC, Intel Xeon).", "relaxations with a learned potential, and not DFT (163 atoms): 7 s on one shared H100.", "r²SCAN relaxation and single point, in our DFT code (163 atoms): 357 s on 8 vCPUs (Intel Xeon).", "single points in HSE06, DD-PBE0, HISS, with the search for lower states, in our DFT code (163 atoms): 40 s on one H100.", "HSE06 relaxation and single point, in our DFT code (163 atoms): 24 s on one H100.", "r²SCAN force constants by finite differences, in our DFT code, 2 runs (162 to 163 atoms): 239 to 255 s each on 8 vCPUs (AMD EPYC, Intel Xeon).", "the molecule F₂ in each method, with its modes, in our DFT code (2 atoms): 193 s on 8 vCPUs (Intel Xeon).", "rough r²SCAN relaxations of a search, in our DFT code (162 atoms): 11 s on one H200.", "r²SCAN relaxation and single point, in our DFT code (162 atoms): 11 s on one H200.", "single points in HSE06, DD-PBE0, HISS, with the search for lower states, in our DFT code (162 atoms): 60 s on one H200.", "HSE06 relaxation and single point, in our DFT code (162 atoms): 21 s on one H200.", "single points in r²SCAN, HSE06, DD-PBE0, HISS, with the search for lower states, in our DFT code (162 atoms): 129 s on one H200.", "single points in HSE06, with the search for lower states, in our DFT code (162 atoms): 36 s on one H200."]}